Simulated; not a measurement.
{"material": "amorphous Zn₇₅In₁₆Al₉ oxide", "family": "amorphous oxide semiconductors", "design": {"base": "Zn", "second": "Al", "second_percent": 9, "third": "In", "third_percent": 16, "fourth": null, "fourth_percent": 0}, "nominal_atomic_percent": {"Al": 4.24, "In": 7.53, "O": 52.94, "Zn": 35.29}, "method": "The learned potential PET-MAD-S 1.6 cooled 6 melts of about 102 atoms (starting temperature 2400 to 2600 K) at 53 to 170 K/ps, with its pressure corrected to DFT's, to 45% of their starting temperature, and then to 300 K in a few ps. r²SCAN+rVV10 then relaxed each glass's atoms and volume at 0 K. Springs kept the hot anions from pairing. So fast a quench leaves more disorder than a real glass has, and the composition may really crystallise or unmix. VASP then calculated the cells in r²SCAN+rVV10 at one k-point, without spin. A cell counts as relaxed if no force is over 0.15 eV/Å. A learned potential proposes how the ions follow a strain or a field, and directions in which it slides are pinned. That can leave one cell's modulus a fifth too high. The moduli are Voigt's averages, an upper bound. Neighbours are counted within 1.32 times the cation's usual distance to its three nearest anions, and their means are over the cations. The mean bond length averages each kind of bond's median. The formation energy is from the elements' crystals and molecules, whose runs had their own cutoff and k-meshes, with no correction. The electrons' responses are plain r²SCAN's. ε∞ is from our DFT code, by perturbation theory on a 3×3×3 mesh, with the cells as VASP had relaxed them. The ions' part of κ is VASP's, with Born charges from a finite field at one k-point. The spectrum is VASP's, of independent electrons on a 3×3×3 mesh, with the empty bands raised by HSE06's shift. Tauc's line is fitted where α is 30,000 to 200,000 per cm, and no gap is given where it ends well below the cells' lowest transitions. The index is at 633 nm, from our DFT code's ε∞, with that spectrum's dispersion.", "check_against_measurements": {"summary": "Against measurements on dense films and bulk glasses of oxides and oxynitrides, this method's mean error, and its root-mean-square error in a change, were: density 1% low and 5% (45 cases); Young's modulus 18% low and 21% (29 cases); index 1% high and 3% (34 cases); dielectric constant κ 3% low and 37% (76 cases); Tauc gap 13% low and 23% (31 cases, and 1 with no value). Over amorphous materials of all sorts, they were 1% high and 2% for 50 bond lengths, and 1% high and 13% for 53 coordination numbers. No formation energy or thermal conductivity was compared. Those cases had ε∞ from VASP's finite field at one k-point, so the index and κ with our DFT code's ε∞ haven't been compared with measurements.", "properties": {"density": {"bar": "met", "least_change_taken_as_resolved": "12%"}, "Young's modulus": {"bar": "missed, with an error in a change of 21% (23% among films), against a bar of 11% and 64% for predicting no change", "least_change_taken_as_resolved": "26%"}, "refractive index": {"bar": "missed, with an error in a change of 4.1% among films, against a bar of 3.5% and 19% for predicting no change", "least_change_taken_as_resolved": "7%"}, "dielectric constant κ": {"bar": "missed, with an error in a change of 37% (45% among films), against a bar of 15% and 90% for predicting no change", "least_change_taken_as_resolved": "57%"}, "mean bond length": {"bar": "missed, with an error in a change of 2.7% among films, against a bar of 2% and 22% for predicting no change", "least_change_taken_as_resolved": "4%"}, "mean coordination number": {"bar": "missed, with an error in a change of 13% (15% among films), against a bar of 10% and 69% for predicting no change", "least_change_taken_as_resolved": "17%"}}}, "density_g_per_cm3": {"mean": 5.582, "standard_error": 0.034, "cells": 6}, "youngs_modulus_gpa": {"mean": 94.736, "standard_error": 2.3, "cells": 6}, "refractive_index": {"mean": 2.097, "standard_error": 0.005, "cells": 4}, "static_dielectric_constant": {"mean": 13.248, "standard_error": 0.763, "cells": 4}, "mean_coordination": {"mean": 4.359, "standard_error": 0.033, "cells": 6}, "mean_bond_length_angstrom": {"mean": 2.0, "standard_error": 0.003, "cells": 6}, "formation_energy_ev_per_atom": {"mean": -1.755, "standard_error": 0.006, "cells": 6}, "reuss_lower_bound_on_youngs_modulus_gpa": 85.283, "neighbours": {"Al": {"O": {"number": 4.038, "median_distance_angstrom": 1.772}}, "In": {"O": {"number": 5.457, "median_distance_angstrom": 2.145}}, "O": {"Al": {"number": 0.325, "median_distance_angstrom": 1.772}, "In": {"number": 0.777, "median_distance_angstrom": 2.145}, "Zn": {"number": 2.771, "median_distance_angstrom": 1.986}}, "Zn": {"O": {"number": 4.163, "median_distance_angstrom": 1.986}}}, "notes_on_the_results": {"remarks": ["1 of the 6 melts showed Bragg peaks at first, and ended amorphous only when cooled again, faster.", "HSE06's highest filled and lowest empty levels at Γ, which may be a defect's, lie 2.33, 2.58, 2.47, 2.46 eV apart in the cells. It puts the six levels on each side of the gap 1.24 eV further apart, on average, than r²SCAN does.", "No Tauc gap is given, since the fitted line ends below the cells' lowest transitions.", "The cells' own indices are 2.111, 2.095, 2.096, 2.087, and those cells' mean density is 5.584 g/cm³."]}, "run_times": ["r²SCAN response to a field in our DFT code, 4 runs (100 to 102 atoms): 25 to 28 s each on one H100."]}